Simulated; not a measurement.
{"formula": "Ti3VZn4", "space_group": "Pmmm", "property": "magnetic moments under pressure", "method": {"name": "r²SCAN, from cells of slightly less and more volume with the shape and atoms relaxed, at 0 K", "program": "dft", "known_error": "In our tests of r²SCAN on three strongly magnetic metals, the net moment's fall with pressure was within 12% of the measured one in two of them, but three times too small in YFe₂, and in 29 crystals whose d ln m/d ln V was 1 or more, another meta-GGA found no magnetic order in half, and typically differed by a factor of two in the rest."}, "notes": ["The remaining notes are on the crystal's structure and ground state.", "r²SCAN can give a metal moments that are too large, or that the real one lacks, and can choose the wrong order."], "caution": "The crystal's structure or ground state is in some doubt; see the notes after the results.", "structure": {"cell": {"a": 3.959, "b": 3.909, "c": 7.75}, "sites": [["Ti", "1a", 0, 0, 0], ["Ti", "2r", 0, 0.5, 0.2545], ["V", "1c", 0, 0, 0.5], ["Zn", "1f", 0.5, 0.5, 0], ["Zn", "1h", 0.5, 0.5, 0.5], ["Zn", "2s", 0.5, 0, 0.2558]], "relaxed_in": "r²SCAN", "starting_structure": "a calculated one from the Alexandria database"}, "values": {"log_moment_slope_with_log_volume": 1.4, "hydrostatic_bulk_modulus_GPa": 114}, "ground_state": {"method": "r²SCAN", "program": "dft", "energy_above_hull_meV_per_atom": 32, "magnetic_order": "antiferromagnetic"}, "notes_on_the_results": {"notes": ["With 2% less and more volume (steps of 0.02 in ln V), and the shape and atoms relaxed, in the same magnetic order, the pressure changes by +2.38 and −2.18 GPa, which is a bulk modulus of 114 GPa. Each 1% of volume changes a by 0.30%, b by 0.36% and c by 0.34%.", "The integral of the spin density's size, which is 0.61 μB per atom, changes by −2.81% when squeezed and by +2.80% when stretched, so d ln m/d ln V is 1.40.", "The remaining notes are on the crystal's structure and ground state.", "In its magnetic order, a distortion shifts atoms by up to 0.01 Å, which is averaged out in the structure that is given."]}, "run_times": {"this_property": ["r²SCAN relaxation in a fixed cell, 6 runs (16 atoms, 400 k-points, spin-polarised): from 33 s (2 steps) to 55 s (3 steps) on 16 vCPUs (AMD EPYC), summing to 4.6 min."]}}